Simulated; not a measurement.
{"title": "A matched pair for the selective deposition of Mo: MoCl₅, with aniline as the inhibitor, on O-covered Ru and on SiO₂", "precursor": "MoCl₅ [molybdenum pentachloride]", "inhibitor": "aniline", "series": ["Selective deposition: MoCl₅ [molybdenum pentachloride], after aniline, on two surfaces. The first is each member in turn, and the second is amorphous SiO₂ with 4.1 OH per nm²"], "method": "Plane-wave PAW DFT, on periodic slabs. Learned potentials quenched any glass and proposed the poses and paths, and r²SCAN+rVV10 refined the lowest, so it gives the structures, bond lengths and charges. The other functionals' energies are single points on those structures, with hybrids only where the slab has a gap. A lower pose or path may exist, and only a few sorts of first reaction were searched. On a layer those were up to three sorts at what is left of the surface, and one attack on the inhibitor.", "known_errors": "Such calculations failed our test of whether they predict a measured selectivity. A kinetic rule, which we fixed beforehand, turned their energies into a call of growth on one surface, on the other, or with no selectivity. It was right for 22 of 50 published cases (44%), where always saying “no selectivity” is right for 25. Of the 25 selective cases it got 6 and had 3 backwards, and it called 9 of the other 25 selective. Where all the functionals agreed it was right for 19 of 38. On 24 further cases it got 11, as does that same guess. This tests the slabs, the energies and that rule together, and says nothing of any one energy's accuracy. The simpler comparisons of rates that are given here weren't tested themselves, and neither they nor the methods' agreement should be read as a forecast of whether or where a film grows. Each surface is one small, ideal patch, which is taken to stay as it is. A rate is that of the most reactive site that was found, however scarce, so a face with few such sites can seem as reactive as one with many. Steps, grain boundaries, dirt, later reactions, the precursor's decomposition in the gas and the growth of nuclei are left out, so a ratio of first steps' rates isn't a film's selectivity. This method's transition states missed our check against measurements: r²SCAN+rVV10 put 18 of 19, mostly of small molecules on silicon and metals, lower against the gas than experiments do, and was off by 0.38 eV on average (76% of their mean size, or 3.7 decades in a rate at 250 °C), and rev-vdW-DF2 by 0.30 eV (59%). A second check judged r²SCAN+rVV10's mean errors by pass marks that we fixed beforehand. Its measurements are mostly of small molecules, and its desorptions mostly of weakly bound ones, near 200 K. The 55 free-energy barriers to desorption from metals were 22% off, mostly too high, which passes, but is no better than guessing one value for all (rev-vdW-DF2 was 30% off, mostly too low, and misses). Without Au and Ag r²SCAN+rVV10's error is 32%, which would miss. The 31 on bare oxides and graphite were 18% off, which passes (rev-vdW-DF2 was 29% off, and misses). The 20 prefactors of desorption were 1.5 decades off, mostly too high, which only just passes, but is no better than guessing one value for all. The 16 free-energy barriers to a first reaction on metals were 26% off, mostly too low, which misses (rev-vdW-DF2 was 26% off, mostly too low, and misses). The 14 free-energy barriers to a layer's decomposition on metals were 51% off, mostly too high, which misses, and is no better than guessing one value for all (rev-vdW-DF2 was 50% off, and misses). The worst was four times too high, in a perfect layer that left its fragments no free site, and 3 more layers gave no value. The 10 chances that a precursor reacts at a collision were 4.2 decades off, too high in 8, which misses, and is no better than guessing one value for all (rev-vdW-DF2 was 4.0 decades off, too high in 8, and misses). About half of those references are our estimates from the dose that saturates a face, whereas the calculation is for its best site. The 12 chances that H₂ or CH₄ reacts at a collision with a metal were 1.6 decades off, too high in 12, which passes (rev-vdW-DF2 was 1.0 decades off, too high in 10, and passes). The 43 full layers' densities were 27% off, which misses. On metals the outcome was right for 42 of 43 molecules that react on heating, and 18 of 27 that leave whole, which misses. Another 5 of its slowest cases hadn't ended. No rate was checked for a precursor of Mo, Ru or Hf, on a native oxide, or for any precursor on a layer. The SiO₂ slab isn't in its lowest form. The values here count from the slab as it was prepared, unless they say otherwise.", "definitions": "Energies are electronic ones, in eV, with no zero-point term. A binding energy, a top and a reaction energy count from the surface and the molecule apart, and are negative where they lie lower. A reaction's top is its highest saddle, or what stands in for one, and its products may lie higher still. Its barrier is that top above the whole molecule's bound state, as it's given. No barrier was searched between that state and the gas or a path's start, so the desorption barrier is taken as the binding's size. A reaction's values are those of the site where its path was followed, and its product may lie lower at another. A table of the fastest reaction's rates takes each method's own fastest at each temperature. But on a layer each reaction's way in from the gas was followed too, and gives the top where it's the harder step. A star marks what is bound to the surface, and ·H a molecule or ligand that has taken up a hydrogen.", "rates": {"about": "Rates are by transition-state theory, from each named method's energies on r²SCAN+rVV10's structures, with a value for each temperature. The spread is the range of the methods' logarithms. rev-vdW-DF2 and optB88-vdW are close kin, so their agreement shows little. Gases are ideal, with their translation, rigid rotation, symmetry number and spin. Calculated vibrations are r²SCAN+rVV10's harmonic ones, of the whole molecule and of the surface's light atoms that it engages. A small imaginary one counts as real, and any under 50 cm⁻¹ is raised to that. Vibrations from the clean face are r²SCAN+rVV10's harmonic ones for the same sort of state without the inhibitor, so they leave out any entropy that crowding takes. Estimated vibrations come from a rule of ours, which turns a gas's rigid motions into soft vibrations and is fitted to calculated ones, so their prefactors are only typical ones. On 919 calculated states, most of them outside that fit, it misses the free energy's thermal part by 12% on average (about 13-fold in a rate at 280 °C), and by far more with bulky ligands, so it's shifted to match a like calculated state where there is one. Every site is taken to cover 0.2 nm², to match the calculated one, to ignore its neighbours and to trap each molecule that strikes it while it's empty. Desorption follows from that by detailed balance. “At once” marks a constant over kT/h, about 10¹³ s⁻¹, where this theory fails and no spread is given. A reaction's rate is how fast an unreacted site is converted for good, if that were its only reaction. A product can fall back until its by-product leaves, or until a further step uses it up, which is assumed to take a second. Only the time that a site spends unreacted is counted, so a rate can exceed that step's. An H atom that splits off an arriving molecule on a metal is assumed not to return. The rate includes the wait for a molecule, so it can't exceed the collisions, and methods that all reach that limit may still differ on the barrier. Tunnelling, other conformers and a weakly bound molecule's free gliding are left out, so the spread isn't the whole error. These are single steps on an ideal face, and not rates of growth.", "celsius": [250, 400, 550], "pressures_Pa": {"precursor": 10, "inhibitor": 100}}, "surfaces": {"O-covered Ru": {"is": "Ru(0001), with a quarter layer of O in hcp hollows (2×2)", "work_function_eV": {"r²SCAN+rVV10": 5.29}}, "SiO₂": {"is": "amorphous SiO₂ with 4.1 OH per nm²", "note": "This is one patch of 1.5 nm² of one glass, whose sites differ from each other and from other patches'. It has strained small rings, and hollows about 5 Å deep.", "slab's_band_edges_from_the_vacuum_eV": {"r²SCAN+rVV10": {"highest_filled": -8.15, "lowest_empty": -1.93}, "HSE06-D3(BJ)": {"highest_filled": -9.09, "lowest_empty": -1.75}}}}, "precursor_on_the_clean_surfaces": {"O-covered Ru": {"cell": "1.01 nm², 68 atoms before the gas, 3×3 k-points and 540 eV", "whole_molecule": {"held_by": "1 bond between its Mo and the face's O, 1 bond between its Mo and the face's Ru and 4 bonds between its Cl and the face's Ru", "shortest_distances_Å": {"its Mo to the face's O": 2.06, "its Mo to the face's Ru": 2.78, "its Cl to the face's Ru": 2.43}, "its_most_stretched_bond": "Mo–Cl, by 14%", "bader_charge_of_the_bound_molecule_e": -0.64, "binding_energy_eV": {"r²SCAN+rVV10": -4.25, "rev-vdW-DF2": -3.58, "optB88-vdW": -3.58, "spread": "0.67 eV (16%)"}, "vibrations": "calculated", "desorption": {"log10_prefactor_per_second_at_400_C": 18.2, "log10_rate_constant_per_second": {"r²SCAN+rVV10": [-21.4, -12.6, -7.0], "rev-vdW-DF2": [-14.9, -7.5, -2.9], "optB88-vdW": [-14.9, -7.5, -2.8], "spread": [6.5, 5.1, 4.2]}}}, "fastest_reaction_by_r²SCAN+rVV10_at_400_C": {"equation": "MoCl₅ → MoCl₄* + Cl*", "doubts": ["Some of these results are doubtful; see the notes after them."], "sort": "scission of its Mo–Cl bond", "lengths_at_its_top_Å": {"Mo–Cl, parting": 2.97}, "bader_charge_of_the_gas's_atoms_at_its_end_e": -0.72, "reaction_energy_eV": {"r²SCAN+rVV10": -4.85, "rev-vdW-DF2": -4.0, "optB88-vdW": -3.94, "spread": "0.91 eV (19%)"}, "vibrations": "calculated", "log10_prefactor_per_second_at_400_C": 12.7, "notes_on_the_results": {"doubts": ["Its reaction energy is that of a lower form of the product, to which no way was calculated."]}}}, "SiO₂": {"cell": "1.45 nm², 101 atoms before the gas, 1×1 k-points and 540 eV", "whole_molecule": {"held_by": "1 bond between its Mo and the face's O and 1 hydrogen bond between its Cl and the face's H", "shortest_distances_Å": {"its Mo to the face's O": 2.28, "its Cl to the face's H": 2.11}, "bader_charge_of_the_bound_molecule_e": -0.04, "binding_energy_eV": {"r²SCAN+rVV10": -1.08, "rev-vdW-DF2": -0.9, "optB88-vdW": -1.18, "HSE06-D3(BJ)": -1.15, "spread": "0.28 eV (26%)"}, "vibrations": "calculated", "desorption": {"log10_prefactor_per_second_at_400_C": 17.6, "log10_rate_constant_per_second": {"r²SCAN+rVV10": [8.3, 10.4, 11.7], "rev-vdW-DF2": [10.0, 11.7, 12.8], "optB88-vdW": [7.4, 9.7, 11.1], "HSE06-D3(BJ)": [7.6, 9.9, 11.3], "spread": [2.6, 2.0, 1.7]}}}, "fastest_reaction_by_r²SCAN+rVV10_at_400_C": {"equation": "O–H* + MoCl₅ → O–MoCl₄* + HCl", "doubts": ["Some of these results are doubtful; see the notes after them."], "sort": "exchange of its Cl with the face's O–H", "lengths_at_its_top_Å": {"O–H, parting": 1.83, "H–Cl, forming": 1.31, "Mo–O, forming": 1.96}, "reaction_energy_with_the_by_product_in_the_gas_eV": {"r²SCAN+rVV10": -0.2, "rev-vdW-DF2": -0.15, "optB88-vdW": -0.4, "HSE06-D3(BJ)": -0.35, "spread": "0.25 eV (125%)"}, "the_same_with_the_product_settled_to_a_lower_form_which_the_rates_do_not_use_eV": {"r²SCAN+rVV10": -0.67, "rev-vdW-DF2": -0.5, "optB88-vdW": -0.65, "HSE06-D3(BJ)": -0.72, "spread": "0.22 eV (33%)"}, "desorption_barrier_of_the_by_product_eV": {"r²SCAN+rVV10": 0.34, "rev-vdW-DF2": 0.31, "optB88-vdW": 0.4, "HSE06-D3(BJ)": 0.37, "spread": "0.09 eV (26%)"}, "vibrations": "calculated", "log10_prefactor_per_second_at_400_C": 13.3, "notes_on_the_results": {"doubts": ["Another proposed path, which might be lower, came to nothing in DFT."]}}, "other_reactions": [{"equation": "MoCl₅ → MoCl₄* + Cl*", "no_result": "DFT followed it, but its top, its product or its rate was unsound, so its values are left out. As calculated it wasn't clearly faster than those that are given, though it might be."}]}}, "inhibitor_on_the_clean_surfaces": {"O-covered Ru": {"cell": "1.01 nm², 68 atoms before the gas, 3×3 k-points and 540 eV", "whole_molecule": {"held_by": "1 bond between its N and the face's Ru", "shortest_distances_Å": {"its N to the face's Ru": 2.24}, "bader_charge_of_the_bound_molecule_e": 0.17, "binding_energy_eV": {"r²SCAN+rVV10": -1.77, "rev-vdW-DF2": -1.55, "optB88-vdW": -1.64, "spread": "0.22 eV (12%)"}, "vibrations": "calculated", "desorption": {"log10_prefactor_per_second_at_400_C": 17.7, "log10_rate_constant_per_second": {"r²SCAN+rVV10": [2.0, 5.5, 7.7], "rev-vdW-DF2": [4.2, 7.2, 9.1], "optB88-vdW": [3.2, 6.5, 8.5], "spread": [2.2, 1.7, 1.4]}}}, "fastest_reaction_by_r²SCAN+rVV10_at_400_C": {"equation": "aniline → NHPh* + H*, by N–H scission, with the H going to the face's O", "doubts": ["Some of these results are doubtful; see the notes after them."], "sort": "scission of its N–H bond at the face's O", "lengths_at_its_top_Å": {"N–H, parting": 3.76, "H–O, forming": 0.96}, "bader_charge_of_the_gas's_atoms_at_its_end_e": 0.28, "reaction_energy_eV": {"r²SCAN+rVV10": -1.05, "rev-vdW-DF2": -0.84, "optB88-vdW": -0.83, "spread": "0.22 eV (21%)"}, "vibrations": "calculated and estimated", "log10_prefactor_per_second_at_400_C": 12.7, "notes_on_the_results": {"doubts": ["By r²SCAN+rVV10 at 400 °C its H could return within a second, so its rate holds only if that H is carried off.", "Its saddle is very loose, or another motion's."]}}, "other_reactions": [{"equation": "aniline → C₆H₆N* + H*, by C–H scission, on the face's metal atoms", "doubts": ["Some of these results are doubtful; see the notes after them."], "r²SCAN+rVV10": {"reaction_energy_eV": -1.18}, "notes_on_the_results": {"doubts": ["Its reaction energy is that of a lower form of the product, to which no way was calculated."]}}, {"equation": "aniline → C₆H₇N*, with new covalent bonds", "doubts": ["Some of these results are doubtful; see the notes after them."], "r²SCAN+rVV10": {"reaction_energy_eV": -1.77}, "notes_on_the_results": {"doubts": ["At 400 °C its product mostly falls back.", "Its reaction energy is that of a lower form of the product, to which no way was calculated."]}}, {"equation": "aniline → NHPh* + H*, by N–H scission, on the face's metal atoms", "r²SCAN+rVV10": {"reaction_energy_eV": -1.06}}]}, "SiO₂": {"cell": "1.45 nm², 101 atoms before the gas, 1×1 k-points and 540 eV", "whole_molecule": {"held_by": "1 hydrogen bond between its N and the face's H", "shortest_distances_Å": {"its N to the face's H": 1.73}, "bader_charge_of_the_bound_molecule_e": 0.11, "binding_energy_eV": {"r²SCAN+rVV10": -1.13, "rev-vdW-DF2": -1.03, "optB88-vdW": -1.3, "HSE06-D3(BJ)": -1.16, "ωB97M-V": -1.17, "spread": "0.27 eV (24%)"}, "vibrations": "calculated", "desorption": {"log10_prefactor_per_second_at_400_C": 17.1, "log10_rate_constant_per_second": {"r²SCAN+rVV10": [7.5, 9.6, 11.0], "rev-vdW-DF2": [8.5, 10.4, 11.6], "optB88-vdW": [5.8, 8.4, 9.9], "HSE06-D3(BJ)": [7.2, 9.4, 10.8], "ωB97M-V": [7.1, 9.4, 10.8], "spread": [2.7, 2.0, 1.7]}}}, "fastest_reaction_by_r²SCAN+rVV10_at_400_C": {"equation": "OH* + aniline → NHPh* + H₂O", "doubts": ["Some of these results are doubtful; see the notes after them."], "sort": "condensation of its N–H with the face's O–H group", "lengths_at_its_top_Å": {"N–H, parting": 1.34, "O–H, parting": 1.34, "Si–N, forming": 1.85, "H–O, forming": 1.18}, "desorption_barrier_of_the_by_product_eV": {"r²SCAN+rVV10": 0.5, "rev-vdW-DF2": 0.38, "optB88-vdW": 0.46, "HSE06-D3(BJ)": 0.39, "ωB97M-V": 0.47, "spread": "0.12 eV (24%)"}, "vibrations": "calculated", "log10_prefactor_per_second_at_400_C": 11.8, "notes_on_the_results": {"doubts": ["An approximate top stands in for its transition state, so its rate is rough.", "Its top is a saddle that a separate search of ours found, and wasn't converged again here."]}}, "other_reactions": [{"equation": "aniline → NHPh* + H*, by N–H scission, opening one of the face's Si–O bonds", "r²SCAN+rVV10": {"reaction_energy_eV": -0.46}, "notes_on_the_results": {"doubts": ["At 400 °C its product mostly falls back."]}}]}}, "inhibitor_layers": {"O-covered Ru": {"form": "a layer of C₆H₆N from aniline, held by N–Ru and C–Ru bonds (aniline → C₆H₆N* + ½ H₂)", "molecules_in_the_cell": 7, "molecules_per_nm2": 4.0, "height_Å": 4.9, "bonds_to_the_face": {"N–Ru": {"for_each_molecule": 2.0, "mean_Å": 2.13}, "C–Ru": {"for_each_molecule": 0.6, "mean_Å": 2.5}}, "share_of_the_face_hidden_from_above": 0.94, "widest_opening_from_above_Å": 1.1, "widest_opening_with_one_missing_Å": 4.4, "energy_of_adding_the_first_eV": {"r²SCAN+rVV10": -1.16, "rev-vdW-DF2": -0.96, "optB88-vdW": -0.98, "spread": "0.20 eV (17%)"}}, "SiO₂": {"form": "a layer of C₆H₆N from aniline, held by N–Si bonds, in place of some of the face's OH (aniline + OH* → C₆H₆N* + H₂O)", "molecules_in_the_cell": 5, "molecules_per_nm2": 3.4, "height_Å": 3.9, "bonds_to_the_face": {"N–Si": {"mean_Å": 1.7}}, "hydrogen_bonds": {"the face's O–H to its N": {"for_each_molecule": 0.2, "mean_Å": 1.78}, "its N–H to the face's O": {"for_each_molecule": 0.2, "mean_Å": 2.17}}, "share_of_the_face_hidden_from_above": 0.81, "widest_opening_from_above_Å": 3.2, "widest_opening_with_one_missing_Å": 4.3, "energy_of_adding_the_first_eV": {"r²SCAN+rVV10": 0.11, "rev-vdW-DF2": 0.12, "optB88-vdW": -0.07, "HSE06-D3(BJ)": -0.05, "ωB97M-V": 0.0, "spread": "0.19 eV (173%)"}, "notes_on_the_results": {"doubts": ["By r²SCAN+rVV10 this form wouldn't be taken up in 100 s at 100 Pa and then stay for a second, between 100 and 300 °C, so the layer may not form.", "At 200 °C, with the inhibitor at 100 Pa and what it gives off at 0.1 Pa, this layer's free energy is about 0.4 eV a cell above that of a layer of 1 molecule, by r²SCAN+rVV10 and a lone molecule's thermal terms. So it would fill only with more of the inhibitor, or less of that gas."]}}}, "precursor_on_a_full_layer": {"O-covered Ru": {"cell": "1.76 nm², with 210 atoms in the slab and its layer, 2×2 k-points and a cutoff of 540 eV", "doubts": ["Some of these results are doubtful; see the notes after them."], "whole_molecule": {"held_by": "the charge that it has traded with the surface, with no bond or hydrogen bond, going by distances", "shortest_distances_Å": {"its Cl to an inhibitor's H": 2.61}, "height_of_its_Mo_above_the_undisturbed_layer's_highest_heavy_atom_Å": 1.2, "bader_charge_of_the_bound_molecule_e": -0.84, "binding_energy_eV": {"r²SCAN+rVV10": -1.67, "rev-vdW-DF2": -1.29, "optB88-vdW": -1.56, "spread": "0.38 eV (23%)"}, "vibrations": "estimated", "desorption": {"log10_prefactor_per_second_at_400_C": 16.8, "log10_rate_constant_per_second": {"r²SCAN+rVV10": [2.2, 5.5, 7.5], "rev-vdW-DF2": [5.8, 8.3, 9.8], "optB88-vdW": [3.2, 6.2, 8.1], "spread": [3.6, 2.8, 2.3]}}}, "other_reactions": [{"equation": "[C₆H₆N]* + MoCl₅ → Cl* + [C₆H₆N]MoCl₄*, where the inhibitor's group is in square brackets", "doubts": ["Some of these results are doubtful; see the notes after them."], "r²SCAN+rVV10": {"reaction_energy_eV": -1.32}, "notes_on_the_results": {"doubts": ["Its saddle wasn't followed down to the reactants and the products."]}}], "notes_on_the_results": {"doubts": ["The bound precursor is partly or wholly an ion, with no bond to the face or the layer. Such ions repel, so this binding holds only for about one to a cell, and doesn't show that they would fill the sites. No hybrid checked that transfer of charge, which semilocal functionals tend to overstate."]}}, "SiO₂": "It wasn't calculated, since this layer isn't shown to stay at any of these temperatures, by any of the methods."}, "precursor_on_a_layer_with_one_molecule_missing": {"O-covered Ru": {"cell": "1.76 nm², with 197 atoms in the slab and its layer, 2×2 k-points and a cutoff of 540 eV", "not_searched": ["No further reaction was searched, since in the learned potential the precursor reacts freely with the face itself."], "whole_molecule": {"held_by": "bonding of its Mo to the face's O, bonding of its Cl to the face's Ru and bonding of its Mo to the face's Ru", "shortest_distances_Å": {"its Cl to the face's Ru": 2.4, "its Mo to the face's O": 2.1}, "height_of_its_Mo_above_the_undisturbed_layer's_highest_heavy_atom_Å": -2.5, "bader_charge_of_the_bound_molecule_e": -1.0, "binding_energy_eV": {"r²SCAN+rVV10": -3.7, "rev-vdW-DF2": -2.88, "optB88-vdW": -3.08, "spread": "0.82 eV (22%)"}, "vibrations": "estimated", "desorption": {"log10_prefactor_per_second_at_400_C": 18.8, "log10_rate_constant_per_second": {"r²SCAN+rVV10": [-16.1, -8.3, -3.4], "rev-vdW-DF2": [-8.2, -2.2, 1.6], "optB88-vdW": [-10.1, -3.7, 0.4], "spread": [7.9, 6.1, 5.0]}}}, "fastest_reaction_by_r²SCAN+rVV10_at_400_C": {"equation": "MoCl₅ → MoCl₄* + Cl*", "doubts": ["Some of these results are doubtful; see the notes after them."], "sort": "scission of its Mo–Cl bond", "lengths_at_its_top_Å": {"Mo–Cl, parting": 3.79}, "reaction_energy_eV": {"r²SCAN+rVV10": -2.83, "rev-vdW-DF2": -2.18, "optB88-vdW": -2.42, "spread": "0.65 eV (23%)"}, "vibrations": "from the clean face and estimated", "log10_prefactor_per_second_at_400_C": 13.2, "notes_on_the_results": {"doubts": ["By r²SCAN+rVV10 at 400 °C its product mostly falls back, so its rate rests on the assumed further step, and would be higher if that is quicker."]}}}, "SiO₂": "It wasn't calculated, since this layer isn't shown to stay at any of these temperatures, by any of the methods."}, "comparison": {"about": "These are calculated steps on ideal slabs, and no forecast of whether or where a film grows, even where the methods agree. A rule that we built on such steps called 22 of 50 published cases of selective deposition rightly (44%), where always saying “no selectivity” gets 25. What follows comes from the same states as the rates above. The precursor's uptake is how often an empty site gains it for at least a second. Where the bound molecule stays that long, every collision is assumed to count, less any that a calculated saddle before that state turns back. Otherwise it's the collisions times the chance of its likeliest reaction that leaves its central atom there. It has a range where a product can fall back or carry that atom off, or where the whole molecule, if it ignored its neighbours, would fill most sites but leaves within a second, as the further step that uses that state up takes a second or no time. Where r²SCAN+rVV10 has a by-product leave within that second, its calculated exit is the further step, and gives no range. By our own criterion the inhibitor stays where a lone molecule takes the layer's form within 100 s at 100 Pa, and then can't return to the gas within a second. A form that loses an H to a metal, or an acidic one to a bare metallic nitride's N or a metal's adsorbed O (whose hop to the metal is assumed), stays instead unless it's over 0.2 eV uphill in free energy, with that H adsorbed or gone as H₂ at 0.1 Pa, and always where we lack the H's energy. The layer is then taken to be complete, unless heat removes one of its molecules, or takes one over the top of a scission on a metal (other than a β hydrogen's), within a second, which may only thin it, and the precursor then has no rate. Nor has it where a form that wouldn't last crosses such a top, or loses one of two fragments other than H, sooner than it returns to the gas. Otherwise, where no form stays the surface is taken to be clean, though a few molecules may still break there, and where only another form does, whose layer wasn't calculated, the precursor has no rate. A layer is full by our own cut-off on what a further molecule gains, and a missing molecule's site is as it was before the inhibitor came. Further bonds, cross-links and reactions of a molecule's leftover ligands are left out, and only a few sorts of loss were searched. A form that has given off a by-product is assumed not to return, though on a hydroxylated oxide it might, by taking a neighbouring OH's proton.", "the_inhibitor's_fate": {"O-covered Ru": {"note": "These leave out its decomposition, which has no calculated rate.", "r²SCAN+rVV10": ["stays unless it decomposes", "stays unless it decomposes", "stays unless it decomposes"], "rev-vdW-DF2": ["stays unless it decomposes", "stays unless it decomposes", "has no known fate (its layer's energies and a lone molecule's disagree)"], "optB88-vdW": ["stays unless it decomposes", "stays unless it decomposes", "has no known fate (its layer's energies and a lone molecule's disagree)"]}, "SiO₂": {"r²SCAN+rVV10": ["reacts too slowly to stay", "reacts too slowly to stay", "reacts too slowly to stay"], "rev-vdW-DF2": ["reacts too slowly to stay", "reacts too slowly to stay", "reacts too slowly to stay"], "optB88-vdW": ["reacts too slowly to stay", "reacts too slowly to stay", "reacts too slowly to stay"], "HSE06-D3(BJ)": ["reacts too slowly to stay", "reacts too slowly to stay", "reacts too slowly to stay"], "ωB97M-V": ["reacts too slowly to stay", "reacts too slowly to stay", "reacts too slowly to stay"]}}, "log10_of_the_precursor's_uptake_on_O-covered Ru_over_that_on_SiO₂": {"without the inhibitor": {"r²SCAN+rVV10": [1.0, 1.8, 2.2], "rev-vdW-DF2": [2.0, 2.5, 2.8], "optB88-vdW": [0.0, 0.4, 1.0], "spread": [2.0, 2.1, 1.8]}}, "at_400_C": {"the inhibitor": "By r²SCAN+rVV10, on O-covered Ru the inhibitor stays unless it decomposes, and on SiO₂ it reacts too slowly to stay. On O-covered Ru the layer's form lasts only if the H that it loses is carried off. On O-covered Ru no rate is given for the layer's loss by heat or H₂. On SiO₂ the inhibitor would react in about 10^3.9 s, so a longer dose or a slightly lower barrier would leave some of it. On SiO₂ the inhibitor's own barrier is rough, as its top is no saddle.", "without the inhibitor": "By r²SCAN+rVV10, on O-covered Ru the precursor binds by 4.3 eV and stays, and is assumed to be taken up at every collision, which is an upper limit, as any barrier on its way in is left out. On SiO₂ the precursor is taken up by reacting (O–H* + MoCl₅ → O–MoCl₄* + HCl), at about 10^2 s⁻¹. On SiO₂ that reaction may have an easier way than the one that is given, so the rate may be too low. Its calculated uptake is at least tenfold faster on O-covered Ru by r²SCAN+rVV10 and rev-vdW-DF2, but within tenfold on the two by optB88-vdW. It's over 1 s⁻¹ on both by all 3 methods."}}, "run_times": {"about": "Measured hours of all the calculations that this pair draws on, most of which other records share. A card is a GPU.", "programs": ["dft", "dft", "PET-MAD-S 1.6.0", "dft-python", "simple-dftd3 1.7"], "r²SCAN+rVV10": {"core_hours": 2526.13}, "rev-vdW-DF2": {"core_hours": 227.55}, "optB88-vdW": {"core_hours": 215.02}, "HSE06-D3(BJ)": {"core_hours": 4.04, "card_hours": 0.14}, "ωB97M-V": {"core_hours": 6.77, "card_hours": 0.16}, "searches, and other runs": {"core_hours": 519.87, "card_hours": 0.2}}}